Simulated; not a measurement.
{"formula": "Na2MnCl5", "space_group": "Cmcm", "property": "effective masses", "method": {"name": "r²SCAN+U+rVV10 without spin–orbit coupling or phonons, as the bare bands' conductivity masses, averaged over each edge's carriers at 300 K", "program": "The DFT code and BoltzTraP2 26.3.1"}, "notes": ["A carrier's mass is the harmonic mean over directions.", "The distance to the next band is the least at one k-point, among the states within 0.1 eV of the edge.", "The masses are averaged over magnetic domains.", "The moments are held in their order, which a real crystal may have lost at 300 K. Another order, even of nearly the same energy, can halve or double a heavy mass.", "Values are capped at 50 mₑ. A heavier mass is only rough, and the interpolation's noise can make it far too light.", "These masses can depend strongly on the U, and with the same U two codes differed by a quarter in one of our tests. Real carriers in such a crystal may hop as small polarons, which are left out.", "The remaining notes are on the crystal's structure and ground state.", "In our tests on five chlorides and bromides, the gap in r²SCAN with a U was up to 1.5 eV too narrow.", "r²SCAN+U+rVV10 can choose the wrong magnetic order, or give one to a crystal that really has none."], "caution": "Some of these results are doubtful; see the notes after them.", "structure": {"cell": {"a": 5.394, "b": 12.545, "c": 12.092}, "sites": [["Na", "8f", 0, 0.1633, 0.0771], ["Mn", "4c", 0, 0.8145, 0.25], ["Cl", "4c", 0, 0.3, 0.25], ["Cl", "8f", 0, 0.0561, 0.6188], ["Cl", "8f", 0, 0.3146, 0.61]], "relaxed_in": "r²SCAN+U+rVV10 (U = 1.7 eV on Mn)", "starting_structure": "a calculated one from the Alexandria database"}, "values": {"electron_mass_mₑ": 12, "electron_masses_by_direction_mₑ": {"along b": 8.3, "along c": 10, "along a": 45}, "electron_density_of_states_mass_mₑ": 11, "effective_density_of_conduction_states_at_300_K_per_cm3": 9.1e+20, "distance_to_the_next_conduction_band_of_its_spin_eV": 0.0, "hole_mass_mₑ": 1.9, "hole_masses_by_direction_mₑ": {"along a": 0.66, "along c": 18, "along b": "over 50"}, "hole_density_of_states_mass_mₑ": 8.3, "effective_density_of_valence_states_at_300_K_per_cm3": 6e+20, "distance_to_the_next_valence_band_of_its_spin_eV": 0.0}, "ground_state": {"method": "r²SCAN+U+rVV10", "program": "dft", "energy_above_hull_meV_per_atom": 36, "magnetic_order": "antiferromagnetic"}, "notes_on_the_results": {"notes": ["Holes: 0.66 mₑ along a, 18.1 along c and 88 along b, with a harmonic mean of 1.91. Their density-of-states mass, with all bands and valleys, is 8.26 mₑ. Two bands of one spin meet at the edge, to within 5 meV.", "The gap of these bands, 1.33 eV, is well under HSE06's, 2.39, but HSE06 can overstate the gaps of such compounds, so either may be the nearer.", "The magnetic cell is twice as large as the crystal's primitive cell. That folds the bands, so the next band can be the same one, brought from another wavevector."], "on_the_method": {"known_error": "We have no test on magnets or on bands as narrow as its electrons', whose masses depend strongly on the functional and the U, and whose real carriers often hop as small polarons."}}, "run_times": {"this_property": ["r²SCAN+U+rVV10 single point with band energies, 8 runs (32 atoms, 48 k-points, spin-polarised): from 42 s (bands at 2 k-points) to 4.2 min (bands at 160 k-points) on 16 vCPUs, summing to 20 min.", "BoltzTraP2, band interpolation and Boltzmann transport (32 atoms, 24 bands, 434 irreducible k-points): 5 s on 4 vCPUs (AMD EPYC).", "Together these used 5.3 vCPU-hours."]}}